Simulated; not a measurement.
{"formula": "Cs2ZnO2", "space_group": "P2_1/c", "property": "relaxed structure and formation energy", "method": {"name": "r²SCAN", "program": "dft", "known_error": "On oxides and halides in our tests, it missed measured formation enthalpies by 0.07 eV per atom and volumes by 1% on average. Its competing phases and elements may have used any of our builds. Put on one zero, their energies agreed within 0.13 meV per atom in nine of ten, but about one magnetic run in fifty ended in another state."}, "notes": ["A learned potential took the relaxation's first steps, and DFT finished it. No distortion of lower symmetry was looked for, except any that an order of spins or orbitals brings, so the crystal may be unstable against one.", "The hull is built from a list of measured and predicted phases of these elements, in the same method. Most of those were relaxed by a learned potential and then loosely by DFT, which in a few left the potential's cell as it was.", "A label such as Cs1 counts that element's sites, in the structure's order.", "The formation energy is relative to bcc Cs, hcp Zn and O₂ molecules.", "The relaxed crystal is itself among the listed phases, one from the Materials Project.", "The gap of an oxide of Zn, Cd, In or tetravalent Sn in r²SCAN is often half the real one."], "caution": "Some of these results are doubtful; see the notes after them.", "values": {"formation_energy_eV_per_atom": -1.434, "energy_above_hull_meV_per_atom": 0, "cohesive_energy_eV_per_atom": 3.14, "band_gap_eV": 2.23, "gap_is_direct": false, "least_direct_gap_eV": 2.26, "density_g_per_cm3": 5.07, "volume_Å3_per_atom": 23.81, "magnetic_order": "none", "dimensions_of_bonding": 3, "is_polar": false, "nearest_neighbours_Å": {"Zn–O": 1.84, "Cs–O": 2.88}, "neighbours": {"Cs1": "6 O at 3.01 to 3.64 Å and 4 Zn at 3.51 to 3.76 Å [1 more O at 3.79 Å]", "Cs2": "4 O at 2.92 to 3.07 Å [CsO₄, with angles of 72 to 137°; 1 more O at 3.83 Å]", "Cs3 and Cs4": "4 O at 2.88 to 3.10 Å [CsO₄, with angles of 68 to 132°]", "Zn1": "4 O (3 at 2.00 and 1 at 2.03 Å) and 2 Zn at 2.67 and 2.70 Å [ZnO₄ tetrahedron, angles 91 to 121°]", "Zn2": "3 O (1 at 1.84, 1 at 1.93 and 1 at 1.95 Å) [distorted ZnO₃ trigonal plane]", "O1": "2 Zn at 1.93 and 2.03 Å (86° apart) and 4 Cs at 2.92 to 3.05 Å", "O2": "2 Zn at 2.00 Å (84° apart) and 5 Cs at 2.94 to 3.48 Å", "O3": "2 Zn at 1.95 and 2.00 Å (86° apart) and 4 Cs at 2.88 to 3.64 Å", "O4": "1 Zn at 1.84 Å and 5 Cs at 2.94 to 3.13 Å"}, "shortest_distances_of_other_pairs_Å": {"Cs–Zn": 3.34, "Cs–Cs": 3.68}, "lowest_mixture_of_other_formulas": [{"formula": "Cs4ZnO3", "space_group": "P2_1/c", "share_of_atoms": 0.64, "formation_energy_eV_per_atom": -1.343, "structure_is_from": "the Materials Project"}, {"formula": "Cs2Zn3O4", "space_group": "Ibam", "share_of_atoms": 0.36, "formation_energy_eV_per_atom": -1.529, "structure_is_from": "OQMD"}], "energy_above_that_mixture_meV_per_atom": -24}, "structure": {"cell": {"a": 9.866, "b": 6.62, "c": 16.411, "beta": 117.3}, "sites": [["Cs", "4e", 0.0716, 0.0761, 0.1207], ["Cs", "4e", 0.1778, 0.5895, 0.2593], ["Cs", "4e", 0.3554, 0.6748, 0.5239], ["Cs", "4e", 0.4255, 0.1391, 0.6617], ["Zn", "4e", 0.0851, 0.0553, 0.4599], ["Zn", "4e", 0.2536, 0.1326, 0.3721], ["O", "4e", 0.1186, 0.588, 0.8614], ["O", "4e", 0.1302, 0.6175, 0.069], ["O", "4e", 0.2287, 0.2235, 0.9677], ["O", "4e", 0.3556, 0.1905, 0.3053]], "relaxed_in": "r²SCAN", "before_relaxation": {"source": "a calculated one from the Materials Project", "space_group": "P2_1/c", "cell": {"a": 9.875, "b": 6.641, "c": 16.412, "beta": 117.25}, "sites": [["Cs", "4e", 0.0721, 0.0767, 0.1206], ["Cs", "4e", 0.1779, 0.5904, 0.2591], ["Cs", "4e", 0.3558, 0.6748, 0.5234], ["Cs", "4e", 0.4264, 0.1389, 0.6616], ["Zn", "4e", 0.0858, 0.055, 0.4602], ["Zn", "4e", 0.2538, 0.1339, 0.3721], ["O", "4e", 0.1187, 0.587, 0.8609], ["O", "4e", 0.13, 0.6188, 0.0688], ["O", "4e", 0.2291, 0.2231, 0.9683], ["O", "4e", 0.3565, 0.1931, 0.3054]]}}, "notes_on_the_results": {"notes": ["Through its 4 O, Zn1 shares edges with 2 Zn. Through its 3 O, Zn2 shares an edge with 1 Zn. That count leaves out Cs.", "Another structure of this formula, one built by analogy with a form of K₂ZnO₂, in space group Ibam, lies 33 meV per atom above the crystal.", "Not all of this formula's structures in our list were calculated, and another may lie nearer to the crystal in energy than the one that is 33 meV per atom higher.", "No moments survive from a start with parallel spins.", "The band gap is indirect, from the zone-boundary point k = (0.5, 0, 0) to Γ. The least direct gap lies at Γ. Here k is in the reciprocal axes of the conventional cell."]}, "run_times": {"relaxation_and_ground_state": ["The learned potential PET-MAD, first guess at the structure, which DFT may not use (40 atoms): 12 s on 4 vCPUs (AMD EPYC).", "r²SCAN single point, 2 runs (40 atoms): 16 s (12 k-points, spin-polarised) and 20 s (50 k-points) on 16 vCPUs (AMD EPYC).", "r²SCAN relaxation (40 atoms, 12 k-points, 5 steps): 21 s on 16 vCPUs (AMD EPYC).", "r²SCAN single point with band energies, 2 runs (40 atoms, 12 k-points): 21 s (bands at 27 k-points) and 38 s (bands at 55 k-points) on 16 vCPUs (AMD EPYC).", "Together these used 32 vCPU-minutes."]}}